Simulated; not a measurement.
{"formula": "Sc3OsC4", "space_group": "Immm", "property": "electric field gradients and quadrupole couplings", "method": {"name": "r²SCAN", "program": "dft", "known_error": "These runs use's own PAW data, which differ from the ground state's."}, "notes": ["The gradients are for atoms at rest. Vzz is the tensor's principal value of largest size. A coupling is the size of eQVzz/h, for the isotope's tabulated quadrupole moment Q (Stone, IAEA, INDC(NDS)-0833, 2021). A site's number counts its element's sites in the structure's order.", "Spin–orbit coupling is left out, which can move the gradients at and beside Os. In our tests it moved some heavy elements' by next to nothing, and Bi's in Bi₂Se₃ by over half.", "We haven't compared a gradient at Os with measurement, so the known error doesn't cover it."], "caution": "Some of these results are doubtful; see the notes after them.", "structure": {"cell": {"a": 3.34, "b": 4.473, "c": 12.345}, "sites": [["Sc", "2a", 0, 0, 0], ["Sc", "4j", 0.5, 0, 0.3092], ["Os", "2c", 0.5, 0.5, 0], ["C", "8l", 0, 0.3392, 0.3717]], "relaxed_in": "r²SCAN", "starting_structure": "a measured one from the Crystallography Open Database"}, "values": {"sites": {"Sc1": {"Vzz_1e21_V_per_m2": -3.92, "asymmetry": 0.56, "isotope": "45Sc", "quadrupole_coupling_size_MHz": 20.9, "highest_NQR_line_MHz": 4.32}, "Sc2": {"Vzz_1e21_V_per_m2": -2.76, "asymmetry": 0.82, "isotope": "45Sc", "quadrupole_coupling_size_MHz": 14.7, "highest_NQR_line_MHz": 2.91}, "Os": {"Vzz_1e21_V_per_m2": 42.3, "asymmetry": 0.21, "Vzz_axis": "along a", "isotope": "189Os", "quadrupole_coupling_size_MHz": 880, "highest_NQR_line_MHz": 443}, "C": {"Vzz_1e21_V_per_m2": 2.11, "asymmetry": 0.61}}}, "ground_state": {"method": "r²SCAN", "program": "dft", "energy_above_hull_meV_per_atom": 2, "magnetic_order": "none"}, "notes_on_the_results": {"notes": ["By Löwdin's projections in the DFT code, Os's d orbitals hold 6.86 electrons, and dxy + dx²−y² − (dxz + dyz)/2 − dz² is −0.04, with z along the axis of Vzz. These counts move charge from anions to cations, so they compare only between sites with like neighbours, and to about 0.03 electron. A positive imbalance makes Vzz more positive, but uneven p orbitals, which aren't counted, often outweigh it.", "At Sc1, Sc2 and C, a coarser mesh of k-points may change the gradient by up to a quarter, or by 0.04 × 10²¹ V/m² where it is small.", "Where the asymmetry is near 1, Vzz's sign and axis say little."]}, "run_times": {"this_property": ["r²SCAN single point with electric field gradients (8 atoms, 4,608 k-points): 56 s on 4 vCPUs (Intel Xeon).", "r²SCAN single point with electric field gradients on a coarser k-mesh as a check (8 atoms, 2,160 k-points): 40 s on 4 vCPUs (Intel Xeon).", "r²SCAN single point (8 atoms, 960 k-points): 18 s on 4 vCPUs (AMD EPYC).", "Together these used 7.6 vCPU-minutes."]}}